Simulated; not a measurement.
{"formula": "Ti2TaIn", "space_group": "P4/mmm", "property": "magnetic moments under pressure", "method": {"name": "r²SCAN, from cells of slightly less and more volume with the shape and atoms relaxed, at 0 K", "program": "dft", "known_error": "In our tests of r²SCAN on three strongly magnetic metals, the net moment's fall with pressure was within 12% of the measured one in two of them, but three times too small in YFe₂, and in 29 crystals whose d ln m/d ln V was 1 or more, another meta-GGA found no magnetic order in half, and typically differed by a factor of two in the rest."}, "notes": ["The values leave out spin–orbit coupling."], "caution": "The crystal's structure or ground state is in some doubt; see the notes after the results.", "structure": {"cell": {"a": 3.346, "c": 6.571}, "sites": [["Ti", "2g", 0, 0, 0.2301], ["Ta", "1c", 0.5, 0.5, 0], ["In", "1d", 0.5, 0.5, 0.5]], "relaxed_in": "r²SCAN", "starting_structure": "a calculated one from the Open Quantum Materials Database"}, "values": {"log_moment_slope_with_log_volume": 4.16, "hydrostatic_bulk_modulus_GPa": 117}, "ground_state": {"method": "r²SCAN", "program": "dft", "energy_above_hull_meV_per_atom": 0, "magnetic_order": "antiferromagnetic"}, "notes_on_the_results": {"notes": ["With 2% less and more volume (steps of 0.02 in ln V), and the shape and atoms relaxed, in the same magnetic order, the pressure changes by +2.44 and −2.26 GPa, which is a bulk modulus of 117 GPa. Each 1% of volume changes a by 0.27% and c by 0.45%.", "The integral of the spin density's size, which is 0.52 μB per atom, changes by −8.93% when squeezed and by +7.72% when stretched, so d ln m/d ln V is 4.16.", "The remaining notes are on the crystal's structure and ground state.", "Only some starts reach its moments, and DFT often gives such a metal moments that the real one lacks, so this one's may not be real."]}, "run_times": {"this_property": ["r²SCAN relaxation in a fixed cell, 5 runs (8 atoms, 800 k-points, spin-polarised): from 17 s (1 step) to 29 s (3 steps) on 16 vCPUs (AMD EPYC), summing to 2.1 min."]}}